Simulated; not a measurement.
{"formula": "Ni2Pt3Ge", "space_group": "Cmmm", "property": "magnetic ground state among collinear orders", "method": {"name": "r²SCAN", "program": "dft", "known_error": "On metals of V to Ni other than oxides and halides in our tests, it told rightly whether a magnet has a net moment or is an antiferromagnet in 82 of 96, made strong magnets' net moments 14% too large on average, and gave moments to 13 of 22 that have no magnetic order. Its competing phases and elements may have used any of our builds. Put on one zero, their energies agreed within 0.13 meV per atom in nine of ten, but about one magnetic run in fifty ended in another state."}, "notes": ["The moments are spins alone, and a site's is that within a sphere whose radius is about 0.4 of its atom's shortest bond.", "A label such as Ni1 counts that element's sites, in the structure's order.", "The values with spin–orbit coupling rest on a further run, with no atom moved and the spins started along c. All the others leave it out.", "Plain r²SCAN's moments in the antiferromagnetic metals that we tested were about right where the measured ones are large, but 1 to 2 μB too high where those are about 2 μB or less. Plain r²SCAN also gives moments, small or large, to many metals that have no magnetic order."], "caution": "Some of these results are doubtful; see the notes after them.", "values": {"magnetic_order": "antiferromagnetic", "kind_of_order_is_decided_in_this_method": true, "net_moment_μB_per_formula_unit": 0.0, "site_moments_μB": {"Ni1": [1.06, -1.06], "Ni3": [0.86, -0.86], "Pt1": [0.14, -0.14], "Pt2": [0.16, -0.16]}, "with_spin_orbit": {"sizes_of_spin_moments_μB": {"Ni": {"from": 0.0, "to": 1.03}, "Pt": 0.14}}, "without_it_on_the_same_k_points": {"sizes_of_spin_moments_μB": {"Ni": {"from": 0.0, "to": 1.06}, "Pt": 0.15}}, "list_of_orders": [{"order": "the ground state's order (spins opposed in none of the Ni3–Ni3 pairs at 2.65 Å and all of the Ni1–Ni1 pairs at 7.16 Å)", "energy_meV_per_magnetic_atom": -6.9}, {"order": "parallel spins", "energy_meV_per_magnetic_atom": 0}, {"order": "spins opposed in all of the Ni3–Ni3 pairs at 2.65 Å and none of the Ni1–Ni1 pairs at 7.16 Å", "energy_meV_per_magnetic_atom": 8.3}]}, "structure": {"cell": {"a": 3.867, "b": 11.915, "c": 7.152}, "sites": [["Ni", "2a", 0, 0, 0], ["Ni", "2d", 0, 0, 0.5], ["Ni", "4i", 0, 0.326, 0], ["Pt", "4l", 0, 0.5, 0.2306], ["Pt", "8n", 0, 0.1677, 0.255], ["Ge", "4j", 0, 0.3572, 0.5]], "relaxed_in": "r²SCAN", "starting_structure": "a calculated one from the Alexandria database"}, "ground_state": {"method": "r²SCAN", "program": "dft", "energy_above_hull_meV_per_atom": 85}, "notes_on_the_results": {"notes": ["By their coarse meshes of k-points, the list's energies can be several meV off.", "Spins are parallel out to 6.26 Å, and opposed in all of the Ni1–Ni1 pairs at 7.15 Å and in all of the Ni3–Ni3 pairs at 7.15 Å. The spins form alternating (001) layers, 7.2 Å apart.", "This is the lowest state found from 15 collinear starts. The list's distances and energies, per magnetic atom, are from rougher runs with fewer k-points, on the structure relaxed from parallel spins. With the two compared states relaxed and with the full k-points, this state lies 5.6 meV per magnetic atom below parallel spins. The list leaves out further states, from +8.6 up. The atoms that count as magnetic here are 3/4 of the Ni."]}}